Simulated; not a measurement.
{"material": "A free film of rutile (P4₂/mnm) TiO2 with (101) faces, 6 layers of cations thick, in a 2×1 cell, at its crystal's own lattice, with 1 × (NH3 taken up) on each face of the cell", "series": ["A free film of rutile (P4₂/mnm) TiO2 with (101) faces, 6 layers of cations thick, in a 2×1 cell, at its crystal's own lattice, with both faces ended alike. What changes is the ending.", "A free film of a compound in the phase rutile (P4₂/mnm) with (101) faces, 6 layers of cations thick, in a 2×1 cell, at its crystal's own lattice, with 1 × (NH3 taken up) on each face of the cell. What changes is the compound.", "A free film of rutile (P4₂/mnm) TiO2 with (101) faces, 6 layers of cations thick, in a 2×1 cell, at its crystal's own lattice, with n × (NH3 taken up) on each face of the cell. What changes is the number n."], "method": "Plane-wave PAW DFT in VASP 6.6.1, with static nuclei and a 600 eV cutoff, on a neutral periodic film of Ti24O48H6N2 with 14 Å of vacuum and a dipole correction. It was cut from the crystal's r²SCAN+rVV10 structure (indexed on a cell of 4.584, 4.584 and 2.951 Å at 90.0°, 90.0° and 90.0°), with a face of 9.168 × 5.451 Å at 90.0°. Energies are on a 1×2 k-mesh that is shifted off Γ. Levels are on a 2×2 one with Γ, which can miss a band's edge, and so are HSE06's energies, as differences from r²SCAN+rVV10's. One-shot HSE06 is HSE06's energy and levels on r²SCAN+rVV10's orbitals, without self-consistency. There is no vibrational energy, substrate or electrode. The learned potential PET-MAD, with an electrostatic term of ours, relaxed 495 arrangements of a face on 1 cut of the crystal, with the inside held, and then 42 whole films. It also relaxed 1 start made from the forms that like films take at another thickness or strain, in a smaller cell or in a like compound. With steps from PET-MAD, r²SCAN+rVV10 relaxed 1 structure. No larger cell was searched, and no other phase unless this film or a like one fell into it. Its cations were cut only as they can be in the face's smallest cell. Every atom was free, with no symmetry. The other functionals' values are single points on that structure and on its crystal's. By our own marks, a film keeps its phase if at most a twentieth of its middle layers' bonds break, as few are new, and as vectors they lie within 0.35 Å of the crystal's on average. A bond that moves by over 1.2 Å counts as broken.", "known_errors": ["r²SCAN+rVV10's adsorption energies of water, with no vibrations, against 10 heats measured on oxides' powders: 39% off on average (our mark is 25%), and 10 are too large in size; the changes between them are 59% off (mark 50%), and 26 of 33 go the right way. This missed our marks.", "r²SCAN+rVV10's adsorption energies of water and ammonia, with no vibrations, against 6 from thermal desorption off single faces of TiO2 and MgO: 24% off on average (our mark is 25%), and 5 are too large in size; the changes between them are 40% off (mark 50%), and 6 of 6 go the right way. This met our marks.", "r²SCAN+rVV10's surface energies with water, against 7 measured on powders: 62% off on average (our mark is 25%), and 0 are too large in size; the changes between them are 92% off (mark 50%), and 13 of 17 go the right way. This missed our marks.", "The crystals' ionisation energies in HSE06, one-shot or self-consistent, against 9 from photoemission on oxides and GaN: 7% off on average (our mark is 10%), and 3 are too large in size; the changes between them are 71% off (mark 50%), and 24 of 27 go the right way. This missed our marks.", "A search with twice the effort, from another seed, found a lower form, by over 0.02 J/m², in 3 of 34 films with an ending or moved ions that keep their phase. The largest gain was 0.09 J/m², or 8% of their mean surface energy.", "The records give the forms so found, but a film with no such start may have missed as much.", "With hydrogen on the faces, the levels depend on which of several nearly tied arrangements is lowest. In 33 of our first 94 watered films with several forms, those within 0.1 eV of each other differed by over 0.5 eV in the vacuum's step, and by up to 1.9 eV, or 30% of an ionisation energy.", "In PBEsol, Quantum ESPRESSO's energies for each area differ from VASP's by 1.1% on average, in 82 of our bare films.", "On average over the 83 of our bare TiO2 films that had both, one-shot HSE06 differs from self-consistent HSE06 by 1.2% in the energy for each area, -0.04 eV (-0.4%) in the ionisation energy and +0.40 eV (+10.1%) in the gap.", "All these functionals put the anatase, brookite and α-PbO₂-type crystals under rutile, but calorimetry has the first two 27 and 7 meV per cation over it (Ranade et al., 2002), so comparisons of TiO2's phases are biased against rutile."], "thickness_at_the_crystal's_density_nm": 1.49, "r²SCAN+rVV10_phase": "Of the 72 bonds that its middle has as cut, it has broken 0, and it has made 0 new. As vectors they lie 0.12 Å from the crystal's. The coordination there is 5.9. So it keeps its phase.", "energies": {"about": "The film's energy over that of its crystal and the gases, for the area of its two faces, so it's their mean. The cell takes up 2 NH3, as free molecules at 0 K.", "surface_energy_J_per_m2": {"r²SCAN+rVV10": 0.975, "r²SCAN": 0.801, "PBEsol": 0.692, "LDA": 0.813, "one-shot HSE06": 0.711, "spread_as_percent_of_the_main_value": 29}, "the_compound's_usual_phase": "rutile (P4₂/mnm)", "the_film's_energy_over_that_phase's_crystal_and_the_gases_meV_per_cation": {"r²SCAN+rVV10": 253.4, "r²SCAN": 208.2, "PBEsol": 179.9, "LDA": 211.3, "one-shot HSE06": 184.9}, "coverage": "2.00 × (NH3 taken up) per nm²", "energy_of_the_change_from_the_bare_film_eV": {"for": "each (NH3 taken up)", "r²SCAN+rVV10": -1.522, "r²SCAN": -1.366, "PBEsol": -1.361, "LDA": -1.718, "one-shot HSE06": -1.224, "methods_agree_on_the_sign": "yes"}}, "r²SCAN+rVV10_stress": {"about": "The film's stress beyond its crystal's, as the mean of its two faces. It's positive where a face would shrink, and x is along the cell's first axis.", "surface_stress_N_per_m": {"xx": 0.31, "yy": 0.02, "xy": 0.08}}, "levels_eV": {"the_top's_vacuum_over_the_bottom's": {"r²SCAN+rVV10": 0.0, "r²SCAN": 0.0, "PBEsol": 0.0, "LDA": 0.0}, "about_the_edges": "Against the vacuum beside each face. The film's own edges are its last filled and first empty levels, wherever in the film they lie. The crystal's edges are those of the bulk, placed by the mean potential at the middle layers' cations, so they leave out surface states and confinement.", "the_film's_own_edges": {"r²SCAN+rVV10": {"top": {"ionisation_energy": 5.7, "electron_affinity": 3.29}, "bottom": {"ionisation_energy": 5.7, "electron_affinity": 3.28}, "gap": 2.42}, "one-shot HSE06": {"top": {"ionisation_energy": 6.4, "electron_affinity": 2.38}, "bottom": {"ionisation_energy": 6.4, "electron_affinity": 2.38}, "gap": 4.02}}, "the_crystal's_edges": {"r²SCAN+rVV10": {"top": {"ionisation_energy": 5.6, "electron_affinity": 3.4}, "bottom": {"ionisation_energy": 5.6, "electron_affinity": 3.4}, "gap": 2.2}, "one-shot HSE06": {"top": {"ionisation_energy": 6.29, "electron_affinity": 2.48}, "bottom": {"ionisation_energy": 6.29, "electron_affinity": 2.48}, "gap": 3.81}}, "change_in_the_crystal's_ionisation_energy_from_the_bare_film_as_the_faces'_mean": {"r²SCAN+rVV10": -1.29, "one-shot HSE06": -1.29, "methods_agree_on_the_sign": "yes"}}, "r²SCAN+rVV10_structure": {"about": "Coordinations are Hoppe's effective ones, with their weighted bond lengths. An anion's charge is Bader's, with its hydrogens'. A face's anions are those down to 1.2 Å under its outer layer of cations.", "space_group_within_0.05_A": "P-1", "its_cut_leaves_two_like_faces": true, "the_crystal": {"coordination": 6.0, "bond_A": 1.954, "bader_charge_e": 2.37, "anions": ["8 O on 3 cations at 1.95 Å, -1.18 e"]}, "layers_of_cations_from_the_top": {"coordination": [4.5, 5.7, 5.9, 5.9, 5.7, 4.5], "bond_A": [1.891, 1.942, 1.95, 1.95, 1.942, 1.891], "bader_charge_e": [2.29, 2.35, 2.36, 2.36, 2.35, 2.29]}, "spacings_between_them_A": [2.362, 2.561, 2.426, 2.561, 2.362], "their_changes_from_the_crystal's_percent": [-4.8, 3.2, -2.2, 3.2, -4.8], "each_face's_anions_and_any_foreign_ones_inside": {"top": ["1 NH3 on 1 cation at 2.19 Å, +0.10 e", "4 O on 2 cations at 1.85 Å, -1.12 e", "4 O on 3 cations at 2.01 Å, -1.21 e"], "bottom": ["1 NH3 on 1 cation at 2.19 Å, +0.10 e", "4 O on 2 cations at 1.85 Å, -1.12 e", "4 O on 3 cations at 2.01 Å, -1.21 e"]}, "cell_A": [[9.168, 0.0, 0.0], [0.0, 5.451, 0.0], [0.0, 0.0, 31.3]], "fractional_positions": {"H": "0.4340 0.7873 0.7771; 0.3814 0.0741 0.7747; 0.2848 0.8610 0.7492; 0.7160 0.5318 0.2508; 0.6194 0.3186 0.2253; 0.5667 0.6053 0.2229", "N": "0.3885 0.9159 0.7578; 0.6122 0.4768 0.2422", "O": "0.6163 0.2183 0.7229; 0.1397 0.7025 0.7221; 0.1128 0.1994 0.7218; 0.6529 0.7157 0.7215; 0.3994 0.6366 0.6757; 0.8515 0.1426 0.6748; 0.3527 0.1481 0.6746; 0.9039 0.6423 0.6746; 0.5986 0.9223 0.6430; 0.6521 0.4241 0.6422; 0.1043 0.9174 0.6419; 0.1485 0.4152 0.6415; 0.4045 0.3522 0.5951; 0.8478 0.8498 0.5948; 0.3496 0.8484 0.5946; 0.9016 0.3484 0.5945; 0.6532 0.1289 0.5644; 0.0966 0.6291 0.5642; 0.1547 0.1297 0.5641; 0.5983 0.6300 0.5637; 0.3479 0.5576 0.5159; 0.9024 0.0596 0.5158; 0.4023 0.0578 0.5155; 0.8487 0.5601 0.5155; 0.1521 0.8326 0.4845; 0.5985 0.3349 0.4845; 0.0984 0.3332 0.4843; 0.6529 0.8352 0.4841; 0.4025 0.7627 0.4363; 0.8461 0.2631 0.4359; 0.9041 0.7638 0.4358; 0.3475 0.2639 0.4357; 0.0992 0.0444 0.4055; 0.6512 0.5444 0.4054; 0.1530 0.5430 0.4052; 0.5962 0.0406 0.4049; 0.8523 0.9774 0.3585; 0.8966 0.4754 0.3581; 0.3487 0.9686 0.3578; 0.4022 0.4704 0.3570; 0.0969 0.7506 0.3254; 0.6481 0.2445 0.3254; 0.1494 0.2503 0.3252; 0.6014 0.7560 0.3243; 0.3479 0.6768 0.2785; 0.8881 0.1933 0.2782; 0.8610 0.6901 0.2778; 0.3845 0.1743 0.2771", "Ti": "0.5272 0.9582 0.7013; 0.7342 0.4559 0.6943; 0.2231 0.4430 0.6943; 0.0246 0.9452 0.6942; 0.4871 0.6382 0.6229; 0.7583 0.1207 0.6209; 0.2707 0.1291 0.6203; 0.9876 0.6267 0.6182; 0.5101 0.3518 0.5395; 0.0095 0.3435 0.5390; 0.7397 0.8480 0.5384; 0.2432 0.8529 0.5381; 0.7576 0.5400 0.4619; 0.2612 0.5447 0.4616; 0.9913 0.0494 0.4610; 0.4907 0.0410 0.4605; 0.0132 0.7661 0.3818; 0.7301 0.2636 0.3797; 0.2425 0.2720 0.3791; 0.5137 0.7544 0.3771; 0.9762 0.4476 0.3058; 0.7777 0.9497 0.3057; 0.2667 0.9367 0.3057; 0.4737 0.4344 0.2987"}}, "run_times": ["a crystal's r²SCAN+rVV10 relaxation in VASP, with steps from PET-MAD (6 atoms): 218 s on 8 vCPUs (AMD EPYC).", "a search of the faces with the learned potential PET-MAD, 5 runs (36 to 80 atoms): 163 to 421 s each on 16 vCPUs (AMD EPYC, Intel Xeon).", "a film's r²SCAN+rVV10 relaxation in VASP, with steps from PET-MAD, 4 runs (36 to 80 atoms): 621 to 1,672 s each on 16 vCPUs (AMD EPYC, Intel Xeon).", "relaxations with the learned potential PET-MAD, 3 runs (36 to 80 atoms): 23 to 80 s each on 8 vCPUs (AMD EPYC, Intel Xeon).", "a film's single points in VASP, in r²SCAN+rVV10, r²SCAN, PBEsol and the LDA, with Bader's charges by critic2, 2 runs (36 to 80 atoms): 928 to 3,450 s each on 16 vCPUs (AMD EPYC).", "a film's one-shot HSE06 single point in VASP, after one in r²SCAN+rVV10 (80 atoms): 2,151 s on 32 vCPUs (AMD EPYC).", "a crystal's single points in VASP, in r²SCAN+rVV10, r²SCAN, PBEsol and the LDA, with Bader's charges by critic2, 3 runs (6 to 12 atoms): 161 to 269 s each on 8 vCPUs (AMD EPYC).", "a crystal's one-shot HSE06 single point in VASP, after one in r²SCAN+rVV10, 3 runs (6 to 12 atoms): 209 to 368 s each on 8 vCPUs (AMD EPYC).", "a film's one-shot HSE06 single point in VASP, after one in r²SCAN+rVV10 (36 atoms): 725 s on 16 vCPUs (AMD EPYC).", "a film's HSE06 single point in VASP, after one in r²SCAN+rVV10 (36 atoms): 5,758 s on 32 vCPUs (Intel Xeon).", "a crystal's HSE06 single point in VASP, after one in r²SCAN+rVV10 (6 atoms): 2,402 s on 16 vCPUs (AMD EPYC).", "a molecule's r²SCAN+rVV10 relaxation in VASP, and its single points in the other functionals (4 atoms): 344 s on 16 vCPUs (Intel Xeon)."]}